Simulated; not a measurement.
{"formula": "CrAg2Au8", "space_group": "P-1", "property": "band gap", "method": {"name": "HSE06, without phonons or spin–orbit coupling", "program": "dft", "known_error": "In our tests HSE06 closed several narrow gaps, of up to 0.3 eV, and an optical one of 0.75 eV. A zero can also be false where the real crystal has a lower symmetry."}, "notes": ["The remaining notes are on the crystal's structure and ground state.", "r²SCAN puts the magnetic metals Cr, Fe and Co too low in energy beside many of their compounds, so one that has been made can seem unstable, most of all where that element is among its competing phases.", "r²SCAN can give a metal moments that are too large, or that the real one lacks, and can choose the wrong order."], "values": {"band_gap_eV": 0.0}, "structure": {"cell": {"a": 5.005, "b": 5.015, "c": 7.728, "alpha": 95.75, "beta": 91.51, "gamma": 99.23}, "sites": [["Cr", "1a", 0, 0, 0], ["Ag", "2i", 0.3657, 0.1848, 0.7261], ["Au", "2i", 0.0874, 0.5457, 0.1771], ["Au", "2i", 0.1768, 0.0893, 0.3577], ["Au", "2i", 0.273, 0.6371, 0.5431], ["Au", "2i", 0.4575, 0.7349, 0.9103]], "relaxed_in": "r²SCAN", "starting_structure": "a calculated one from the Alexandria database"}, "ground_state": {"method": "r²SCAN", "program": "dft", "energy_above_hull_meV_per_atom": 19, "band_gap_eV": 0.0, "band_gap_with_spin_orbit_eV": 0.0, "magnetic_order": "antiferromagnetic"}, "run_times": {"this_property": ["HSE06 single point with band energies (22 atoms, 45 k-points, bands at 12 k-points, spin-polarised): 1.9 min on 32 vCPUs (Intel Xeon).", "HSE06 single point (22 atoms, 45 k-points, spin-polarised): 3.0 min on 32 vCPUs (Intel Xeon).", "Together these used 2.6 vCPU-hours."]}}